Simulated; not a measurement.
{"formula": "LaAgAsO", "space_group": "P4/nmm", "property": "band gap", "method": {"name": "HSE06, without phonons or spin–orbit coupling", "program": "dft", "known_error": "In our tests HSE06 closed several narrow gaps, of up to 0.3 eV, and an optical one of 0.75 eV. A zero can also be false where the real crystal has a lower symmetry."}, "notes": ["The calculation keeps the crystal's symmetry, so it could miss a gap that needs orbitals or charges to order, or atoms to pair."], "values": {"band_gap_eV": 0.0}, "structure": {"origin_choice": 2, "cell": {"a": 4.151, "c": 9.203}, "sites": [["La", "2c", 0.25, 0.25, 0.3709], ["Ag", "2a", 0.75, 0.25, 0], ["As", "2c", 0.25, 0.25, 0.8194], ["O", "2b", 0.75, 0.25, 0.5]], "relaxed_in": "r²SCAN", "starting_structure": "a calculated one from the Alexandria database"}, "ground_state": {"method": "r²SCAN", "program": "dft", "energy_above_hull_meV_per_atom": 70, "band_gap_eV": 0.0, "magnetic_order": "none"}, "run_times": {"this_property": ["HSE06 single point with band energies (8 atoms, 147 k-points, bands at 7 k-points): 25 s on 16 vCPUs (AMD EPYC).", "HSE06 single point (8 atoms, 147 k-points): 9 s on 16 vCPUs (AMD EPYC).", "Together these used 9.1 vCPU-minutes."]}}